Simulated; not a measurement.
{"stack_from_the_bottom_up": "Rh(111) | Ni2Si(010)", "subject": "The electrical resistance and the adhesion of a clean, sharp join of two conductors, as at the floor of a via in a chip's wiring.", "series": ["Sharp joins with Rh(111) (what changes is the other conductor, and with it the match of the lattices)", "Sharp joins with Ni2Si(010) (what changes is the other conductor, and with it the match of the lattices)"], "method": {"structure": "Plane-wave PAW r²SCAN in our DFT code, at 0 K, with a smooth cutoff centred on 480 eV and no spin–orbit coupling. The slab has 139 atoms and 69 Å², with vacuum beyond it and a dipole correction. Its crystals share one plane lattice, at which each bulk was relaxed along the normal. Each lead's outer planes keep that bulk's spacing, and the upper ones move as one block. The rest was relaxed with 12 k-points in the plane and 0.2 eV of Gaussian smearing, without spin.", "search": "The learned potentials PET-MAD-XS and PET-MAD proposed forms, in 360 relaxations and short anneals. Those varied each crystal's translation and twin, and the number of each lead's atoms at its face (by whole formula units), which come from or go to its bulk. 2 of 2 independent searches ended within 0.01 J/m² of PET-MAD's lowest. r²SCAN relaxed 4 forms, and the lowest that kept both leads' crystals whole is given. The faces, their terminations and orientation, and the repeat were chosen, and not searched. The interfaces were kept sharp, so mixing and reaction weren't tried.", "resistance": "Landauer transmission at zero bias between two semi-infinite perfect crystals, from plane-wave PAW DFT in our DFT code, in r²SCAN, PBEsol and LAK (the meta-GGA of Lebeda, Aschebrock and Kümmel), all on one structure. The junction's potential comes from a slab of 254 atoms, with about 15 Å or more of each crystal, k-points that span 38 Å or more, a Gaussian smearing of 0.1 eV and no search for lower electronic states. Each crystal's potential comes from a bulk run of its own. The plane waves fade out smoothly around 480 eV in r²SCAN, 360 eV in PBEsol and 570 eV in LAK. The conductance per area, G, is averaged over the electrons' energies at 300 K, with the atoms at rest, and is summed over 72 inequivalent k-points in r²SCAN, on a fixed mesh of 14×10. With G₁ and G₂ the perfect crystals' ballistic conductances, the specific resistance is 1/G − (1/G₁ + 1/G₂)/2, a formula that takes the arriving electrons' directions to be randomised. 1 fΩ m² is 10⁻¹⁵ Ω m².", "adhesion": "The work of adhesion parts two materials. A bare lead is left with a perfect, pure face, for which any atoms come from or go to its bulk. Each half keeps the stack's plane lattice, and was shaken and relaxed by r²SCAN, with no search for reconstructions. The energies are single points with 28 k-points and 0.15 eV of smearing, extrapolated to none, each with a search for lower electronic states, which tries other magnetic orders in r²SCAN only. PBEsol and RPBE use r²SCAN's structures, scaled evenly to their own mean volume of the two leads."}, "checks_and_errors": {"resistance": "This method missed its lab check. On sharp joins of 27 pairs of elemental metals, the main method differed from the resistances measured in cold, mostly sputtered multilayers by a factor of 1.8 on average, with 16 too high, and several off by over threefold. A magnet counted by a quarter of the sum of its two spins' resistances. Without the 4 pairs that mix most in those samples the mean factor was 1.6. Where two pairs' measurements differ by over 75%, it ordered them rightly 83% of the time. Through a layer of h-BN it was many orders of magnitude under the one measurement, whose transferred sheet may not have been in clean contact. We found no usable measurement for a conducting liner, a residue or a compound's join. As a second code, SIESTA with TBtrans repeated 88 of our smaller junctions in PBEsol, on the same structures and by the same formula. Of those, 53 had a liner or residue, and 81 were drawn at random. It gave no result on 2 more. It hadn't finished 2 more. Our DFT code's whole resistance differed from SIESTA's by a median 1.9%, and by at most 17%.", "adhesion": "Works of adhesion missed our lab check, on 12 similar pairs, nearly all with Cu. Clean cells at 0 K differed from the measurements, most of which were made hot, by 99% of their size on average (10 too high).", "our_tests_of_these_stacks": "In 12 stacks, longer leads with refined k-points moved the resistance by under 4%, but by 9% through graphene. In eight, denser k-points moved the work by under 1%. Relaxing 4 Å more of each lead moved the work by up to 3%, and the resistance by up to 4% in six joins and by 5, 9 and 21% through three crystalline films. In 12 joins drawn at random, a search of twice the effort from another seed found a form over 0.01 J/m² lower once, by 0.02 J/m². Another orientation can change both values far more. ", "limits": "A real join is often rough, mixed or contaminated. A small repeat has no widely spaced misfit dislocations, and fixes the crystals' orientation and strain."}, "layers_in_r²SCAN": {"lower Rh": {"crystal": "fcc", "surface_cells": 11, "principal_strains_in_the_plane_percent": [1.7, -1.4], "strain_along_the_normal_percent": -0.1}, "upper Ni2Si": {"crystal": "δ phase", "axes_of_its_indices_A": [4.9, 3.7, 7.0], "surface_cells": 2, "principal_strains_in_the_plane_percent": [1.4, -1.6], "strain_along_the_normal_percent": 0.1, "least_angle_between_its_closest_rows_and_those_of_the_crystal_below_deg": 1}, "atoms_added_to_the_lower_and_the_upper_lead's_perfect_face": [0, 0]}, "resistance": {"by_method": {"r²SCAN": {"specific_resistance_fOhm_m2": 1.09, "conductance_per_fOhm_m2": 0.4875, "perfect_crystal's_ballistic_conductance_per_fOhm_m2": {"lower Rh": 2.22, "upper Ni2Si": 0.676}, "percent_of_channels_reflected": {"lower Rh": 78.0, "upper Ni2Si": 27.9}, "percent_that_must_reflect_for_want_of_a_channel_at_the_same_wavevector_of_this_cell": {"lower Rh": 69.0, "upper Ni2Si": 0.0}, "change_in_the_resistance_on_every_other_k_point_percent": -0.6}, "PBEsol": {"specific_resistance_fOhm_m2": 1.08, "conductance_per_fOhm_m2": 0.4907, "perfect_crystal's_ballistic_conductance_per_fOhm_m2": {"lower Rh": 2.19, "upper Ni2Si": 0.68}, "percent_of_channels_reflected": {"lower Rh": 77.6, "upper Ni2Si": 27.9}, "percent_that_must_reflect_for_want_of_a_channel_at_the_same_wavevector_of_this_cell": {"lower Rh": 69.0, "upper Ni2Si": 0.0}, "change_in_the_resistance_on_every_other_k_point_percent": -0.3}, "LAK": {"specific_resistance_fOhm_m2": 1.12, "conductance_per_fOhm_m2": 0.4761, "perfect_crystal's_ballistic_conductance_per_fOhm_m2": {"lower Rh": 2.24, "upper Ni2Si": 0.664}, "percent_of_channels_reflected": {"lower Rh": 78.7, "upper Ni2Si": 28.3}, "percent_that_must_reflect_for_want_of_a_channel_at_the_same_wavevector_of_this_cell": {"lower Rh": 70.0, "upper Ni2Si": 1.0}, "change_in_the_resistance_on_every_other_k_point_percent": -0.8}}, "range_across_methods_as_percent_of_their_mean": 4.4, "what_it_adds_to_a_via_of_10_by_10_nm_in_r²SCAN_ohm": 10.9, "specific_resistance_if_the_join_scattered_every_electron_at_random_from_r²SCAN's_leads_fOhm_m2": 0.966}, "adhesion": {"lower Rh | upper Ni2Si": {"work_of_adhesion_J_m2": {"r²SCAN": 4.16, "PBEsol": 4.44, "RPBE": 3.38}, "work_functions_of_the_parted_faces_in_r²SCAN_eV": {"lower half": 5.13, "upper half": 4.99}}}, "with_copper_for_comparison": {"Cu(111) | Rh(111)": {"specific_resistance_fOhm_m2": {"r²SCAN": 0.422, "PBEsol": 0.427, "LAK": 0.418}, "work_of_adhesion_J_m2": {"r²SCAN": 3.27, "PBEsol": 3.48, "RPBE": 2.46}}, "Cu(111) | Ni2Si(010)": {"specific_resistance_fOhm_m2": {"r²SCAN": 0.943, "PBEsol": 0.93, "LAK": 0.982}, "work_of_adhesion_J_m2": {"r²SCAN": 3.07, "PBEsol": 3.25, "RPBE": 2.3}}}, "bonds_and_charges_in_r²SCAN": {"lower Rh | upper Ni2Si": {"spacing_of_the_two_first_layers_A": 2.09, "their_ranges_of_heights_A": [0.23, 0.31], "pairs_of_the_two_materials": {"Rh-Si": {"shortest_A": 2.34, "within_3.04_A": {"per_nm2": 15.9, "mean_A": 2.5}}, "Rh-Ni": {"shortest_A": 2.42, "within_3.26_A": {"per_nm2": 34.8, "mean_A": 2.67}}}, "atoms_at_the_interface": {"lower Rh": {"Rh": {"atoms": 11, "mean_bader_charge_e": -0.19, "mean_hirshfeld_moment_muB": -0.01}}, "upper Ni2Si": {"Si": {"atoms": 4, "mean_bader_charge_e": 0.77, "mean_hirshfeld_moment_muB": 0.0}, "Ni": {"atoms": 8, "mean_bader_charge_e": -0.16, "mean_hirshfeld_moment_muB": 0.0}}}}, "the leads' deeper relaxed planes": {"lower Rh": {"Rh": {"atoms": 22, "mean_bader_charge_e": 0.0, "mean_hirshfeld_moment_muB": -0.06}}, "upper Ni2Si": {"Si": {"atoms": 12, "mean_bader_charge_e": 0.58, "mean_hirshfeld_moment_muB": 0.0}, "Ni": {"atoms": 24, "mean_bader_charge_e": -0.27, "mean_hirshfeld_moment_muB": 0.0}}}, "net_bader_charge_e_per_nm2": {"lower Rh": -3.1, "upper Ni2Si": 3.1}}, "notes": ["r²SCAN found moments of up to 0.4 μB in the stack and 0.5 μB in the lower half, counting the slab's far faces. The other methods' single points lost them, so those moments may be an artefact of r²SCAN."], "structure": {"about": "The relaxed slab. Its first 22 atoms and its next 36 are perfect crystal, which the lower and the upper lead continue.", "cell_A": [[7.0596, 0.0, 0.0], [0.254, 9.7699, 0.0], [0.0, 0.0, 35.0]], "atoms_A": [["Rh", 2.963, 4.712, 8.693], ["Rh", 2.39, 7.377, 8.693], ["Rh", 1.564, 0.271, 8.693], ["Rh", 0.991, 2.936, 8.693], ["Rh", 0.419, 5.6, 8.693], ["Rh", 6.906, 8.265, 8.693], ["Rh", 6.079, 1.159, 8.693], ["Rh", 5.507, 3.824, 8.693], ["Rh", 4.934, 6.488, 8.693], ["Rh", 4.362, 9.153, 8.693], ["Rh", 3.535, 2.048, 8.693], ["Rh", 1.939, 5.89, 6.5], ["Rh", 1.366, 8.555, 6.5], ["Rh", 0.54, 1.449, 6.5], ["Rh", 7.027, 4.114, 6.5], ["Rh", 6.454, 6.778, 6.5], ["Rh", 5.882, 9.443, 6.5], ["Rh", 5.055, 2.337, 6.5], ["Rh", 4.483, 5.002, 6.5], ["Rh", 3.91, 7.667, 6.5], ["Rh", 3.084, 0.561, 6.5], ["Rh", 2.511, 3.226, 6.5], ["Si", 5.788, 7.736, 24.765], ["Si", 5.661, 2.851, 24.765], ["Si", 3.691, 0.409, 24.765], ["Si", 3.818, 5.294, 24.765], ["Ni", 0.989, 6.944, 24.765], ["Ni", 0.862, 2.059, 24.765], ["Ni", 1.663, 9.384, 24.765], ["Ni", 1.536, 4.499, 24.765], ["Ni", 3.493, 7.562, 24.765], ["Ni", 3.366, 2.677, 24.765], ["Ni", 5.996, 0.235, 24.765], ["Ni", 6.123, 5.12, 24.765], ["Si", 0.173, 0.828, 26.615], ["Si", 0.3, 5.713, 26.615], ["Si", 2.27, 8.155, 26.615], ["Si", 2.143, 3.27, 26.615], ["Ni", 4.972, 1.62, 26.615], ["Ni", 5.099, 6.505, 26.615], ["Ni", 4.552, 8.95, 26.615], ["Ni", 4.425, 4.065, 26.615], ["Ni", 2.468, 1.002, 26.615], ["Ni", 2.595, 5.887, 26.615], ["Ni", 7.025, 8.329, 26.615], ["Ni", 6.898, 3.444, 26.615], ["Si", 5.788, 7.736, 28.466], ["Si", 5.661, 2.851, 28.466], ["Si", 3.691, 0.409, 28.466], ["Si", 3.818, 5.294, 28.466], ["Ni", 0.989, 6.944, 28.466], ["Ni", 0.862, 2.059, 28.466], ["Ni", 1.663, 9.384, 28.466], ["Ni", 1.536, 4.499, 28.466], ["Ni", 3.493, 7.562, 28.466], ["Ni", 3.366, 2.677, 28.466], ["Ni", 5.996, 0.235, 28.466], ["Ni", 6.123, 5.12, 28.466], ["Rh", 6.074, 1.209, 15.232], ["Rh", 5.439, 3.843, 15.254], ["Rh", 4.886, 6.507, 15.411], ["Rh", 4.359, 9.159, 15.371], ["Rh", 3.479, 2.038, 15.179], ["Rh", 2.899, 4.71, 15.245], ["Rh", 2.326, 7.407, 15.227], ["Rh", 1.541, 0.348, 15.204], ["Rh", 0.928, 3.016, 15.221], ["Rh", 0.398, 5.618, 15.255], ["Rh", 6.935, 8.322, 15.394], ["Rh", 5.007, 2.351, 13.038], ["Rh", 4.426, 5.029, 13.043], ["Rh", 3.875, 7.673, 13.091], ["Rh", 3.06, 0.556, 13.034], ["Rh", 2.458, 3.241, 13.018], ["Rh", 1.892, 5.915, 13.064], ["Rh", 1.336, 8.578, 13.062], ["Rh", 0.494, 1.48, 13.045], ["Rh", 6.959, 4.151, 13.045], ["Rh", 6.408, 6.807, 13.097], ["Rh", 5.84, 9.442, 13.073], ["Rh", 3.98, 3.535, 10.857], ["Rh", 3.409, 6.203, 10.86], ["Rh", 2.844, 8.852, 10.851], ["Rh", 2.015, 1.747, 10.853], ["Rh", 1.432, 4.432, 10.859], ["Rh", 0.863, 7.092, 10.868], ["Rh", 0.299, 9.746, 10.866], ["Rh", 6.527, 2.651, 10.857], ["Rh", 5.949, 5.325, 10.861], ["Rh", 5.386, 7.972, 10.875], ["Rh", 4.564, 0.859, 10.857], ["Si", 5.856, 7.551, 17.329], ["Si", 6.091, 2.611, 17.171], ["Si", 3.375, 0.648, 17.212], ["Si", 3.748, 5.447, 17.301], ["Ni", 1.031, 6.912, 17.43], ["Ni", 1.34, 1.985, 17.415], ["Ni", 1.465, 9.302, 17.481], ["Ni", 1.482, 4.457, 17.402], ["Ni", 3.535, 7.718, 17.428], ["Ni", 3.739, 3.13, 17.323], ["Ni", 5.724, 0.076, 17.423], ["Ni", 6.038, 5.085, 17.424], ["Si", 0.116, 0.859, 19.087], ["Si", 0.298, 5.656, 19.197], ["Si", 2.254, 8.164, 19.247], ["Si", 2.301, 3.241, 19.156], ["Ni", 4.91, 1.691, 19.089], ["Ni", 5.097, 6.546, 19.27], ["Ni", 4.559, 8.987, 19.27], ["Ni", 4.541, 4.145, 19.319], ["Ni", 2.449, 0.909, 19.297], ["Ni", 2.612, 5.912, 19.215], ["Ni", 6.994, 8.323, 19.241], ["Ni", 6.97, 3.35, 19.144], ["Si", 5.774, 7.795, 21.081], ["Si", 5.694, 2.821, 21.014], ["Si", 3.696, 0.408, 21.095], ["Si", 3.827, 5.318, 21.083], ["Ni", 0.965, 6.922, 21.065], ["Ni", 0.884, 2.037, 21.042], ["Ni", 1.623, 9.36, 21.126], ["Ni", 1.561, 4.474, 21.009], ["Ni", 3.48, 7.566, 21.084], ["Ni", 3.392, 2.673, 21.061], ["Ni", 6.0, 0.306, 21.003], ["Ni", 6.145, 5.092, 21.067], ["Si", 0.163, 0.839, 22.902], ["Si", 0.307, 5.688, 22.912], ["Si", 2.257, 8.13, 22.928], ["Si", 2.147, 3.279, 22.899], ["Ni", 4.977, 1.618, 22.902], ["Ni", 5.115, 6.502, 22.908], ["Ni", 4.543, 8.944, 22.925], ["Ni", 4.432, 4.06, 22.918], ["Ni", 2.463, 1.015, 22.925], ["Ni", 2.594, 5.872, 22.916], ["Ni", 7.021, 8.345, 22.919], ["Ni", 6.901, 3.423, 22.903]]}, "run_times": ["r²SCAN relaxation of a bulk crystal, in our DFT code (1 atoms): 11 s on 16 vCPUs (AMD EPYC).", "r²SCAN relaxation of a bulk crystal, in our DFT code (12 atoms): 43 s on 8 vCPUs (AMD EPYC).", "r²SCAN relaxation of the bulk crystals on their common plane lattice, in our DFT code (12 atoms): 152 s on 16 vCPUs (Intel Xeon).", "search for the stack's forms with the learned potentials PET-MAD-XS and PET-MAD, 2 runs (139 atoms): 688 to 869 s each on 16 vCPUs (AMD EPYC).", "r²SCAN relaxation of the stack, in our DFT code, 4 runs (138 to 139 atoms): 589 to 2,073 s each on 16 vCPUs (AMD EPYC, Intel Xeon).", "r²SCAN single point of a strained bulk crystal, in our DFT code (1 atoms): 47 s on 16 vCPUs (AMD EPYC).", "r²SCAN single point, in our DFT code (139 atoms): 3,438 s on 32 vCPUs (Intel Xeon).", "r²SCAN relaxation of one of the parted halves, in our DFT code, 2 runs (55 to 84 atoms): 94 to 195 s each on 16 vCPUs (Intel Xeon).", "r²SCAN single point, in our DFT code, 2 runs (55 to 84 atoms): 773 to 1,878 s each on 16 vCPUs (AMD EPYC, Intel Xeon).", "PBEsol relaxation of a bulk crystal, in our DFT code, 2 runs (1 to 12 atoms): 10 to 23 s each on 16 vCPUs (AMD EPYC).", "PBEsol single point, in our DFT code, 2 runs (55 to 84 atoms): 296 to 389 s each on 16 vCPUs (AMD EPYC, Intel Xeon).", "RPBE relaxation of a bulk crystal, in our DFT code, 2 runs (1 to 12 atoms): 8 to 22 s each on 16 vCPUs (AMD EPYC).", "RPBE single point, in our DFT code, 2 runs (55 to 84 atoms): 445 to 628 s each on 16 vCPUs (AMD EPYC, Intel Xeon).", "PBEsol single point, in our DFT code (139 atoms): 29 s on one H100.", "RPBE single point, in our DFT code (139 atoms): 33 s on one H100.", "r²SCAN transmission in our DFT code (254 atoms): 235 s on one H100.", "PBEsol transmission in our DFT code (254 atoms): 138 s on one H100.", "LAK transmission in our DFT code (254 atoms): 285 s on one H100."]}